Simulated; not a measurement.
{"formula": "TaSeO5", "space_group": "P1", "property": "spin–orbit splittings at the band edges", "method": {"name": "r²SCAN with spin–orbit coupling", "program": "dft", "known_error": "In our tests on 11 semiconductors with no atom heavier than tellurium, r²SCAN's split-off energies were typically 5% under the measured ones (in Carrier and Wei, arXiv:cond-mat/0403409), while its gaps are usually too narrow, and its spin splittings have had only one test against measurement (Sakano et al., arXiv:1205.3005)."}, "notes": ["The bands, and so the gap, were made self-consistent with spin–orbit coupling, with no atom moved.", "Coordinates of k are in the reciprocal axes of the conventional cell.", "The remaining notes are on the crystal's structure and ground state.", "In a wide-gap oxide of Ti, V, Nb, Ta, Mo or W, the gap in r²SCAN is typically 0 to 15% below the measured edge of absorption, by our tests."], "structure": {"cell": {"a": 5.283, "b": 6.853, "c": 7.199, "alpha": 104.32, "beta": 111.78, "gamma": 104.52}, "sites": [["Ta", "1a", 0, 0, 0], ["Ta", "1a", 0.4033, 0.5065, 0.5097], ["Se", "1a", 0.4036, 0.1203, 0.7352], ["Se", "1a", 0.5758, 0.8408, 0.2468], ["O", "1a", 0.1109, 0.5727, 0.5155], ["O", "1a", 0.2239, 0.1607, 0.8874], ["O", "1a", 0.229, 0.2152, 0.2868], ["O", "1a", 0.272, 0.833, 0.0527], ["O", "1a", 0.5104, 0.3721, 0.7348], ["O", "1a", 0.4649, 0.6073, 0.276], ["O", "1a", 0.7304, 0.053, 0.4652], ["O", "1a", 0.7217, 0.1501, 0.9455], ["O", "1a", 0.7427, 0.7656, 0.7288], ["O", "1a", 0.789, 0.8129, 0.1313]], "relaxed_in": "r²SCAN", "starting_structure": "a calculated one from the Alexandria database"}, "values": {"r²SCAN_gap_without_the_coupling_eV": 3.66, "r²SCAN_gap_with_the_coupling_eV": 3.6, "valence_top_at": "zone-boundary point k = (0.5, 0, −0.5)", "conduction_bottom_at": "near k = (0.02, 0.21, −0.35)", "valence_spin_splitting_meV": 0, "valence_spin_splitting_coefficient_α_eV_Å": "under 0.05", "conduction_spin_splitting_meV": 86}, "ground_state": {"method": "r²SCAN", "program": "dft", "energy_above_hull_meV_per_atom": 88, "magnetic_order": "none"}, "notes_on_the_results": {"notes": ["Without the coupling, neither edge is a threefold level that lies clear of the other bands, so no split-off energy is given.", "Spins at the valence edge: the band's two branches lie within 1 meV of each other. Near the zone-boundary point k = (0.5, 0, −0.5) they have no splitting that is linear in k, or one with a coefficient under 0.05 eV Å. The fit gives about 0.039, which is too small to be resolved here.", "Spins at the conduction edge: the band's two branches lie 86 meV apart, with their spins roughly along [2 0 −1]. The edge is a valley away from the k-points at which time reversal makes them meet, so it has no linear coefficient. Of such points the band comes nearest to the edge at the zone-boundary point k = (0, 0, 0.5), 80 meV higher, near which its branches part by 2αk, with α of 0.19 eV Å roughly along [1 3 3], 0.11 roughly along [3 1 1], and next to nothing at right angles to both."]}, "run_times": {"this_property": ["r²SCAN+SOC single point with band energies (14 atoms, 48 k-points, with a search for the band edges over many further k-points): 50 s on 16 vCPUs (AMD EPYC)."]}}